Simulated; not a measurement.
{"formula": "CaScO(AsO4)", "space_group": "C2/c", "property": "large polarons", "method": {"name": "r²SCAN, by Fröhlich's model and Feynman's solution of it, from the band masses, the Born charges and the vibrations at Γ", "program": "dft", "known_error": "In our tests on six simple semiconductors and halides, the electrons' coupling lay within 20% of the value that follows from measurements in five (listed by Devreese, arXiv:cond-mat/0004497) and was half of it in CuCl (whose measured phonon we took from memory), and holes, edges of d or f bands and compounds of Pb, Bi or Po weren't tested."}, "notes": ["Spin–orbit coupling is left out. Where an edge is made of the levels of As, other than s levels, it can change that carrier's mass severalfold, and the other values change with the mass.", "Masses are in electron masses, at the polar phonons' energy from each band edge, and α is the Fröhlich coupling. The model leaves out short-range forces, which can trap a carrier whatever its α.", "Here k is in the reciprocal vectors of the cell that is given.", "The remaining notes are on the crystal's structure and ground state.", "The gap in r²SCAN is typically 20 to 30% too narrow, by our tests."], "values": {"electron_frohlich_coupling": 2.51, "electron_polaron_binding_meV": 159, "electron_polaron_mass_m_e": 0.85, "hole_frohlich_coupling": null, "hole_polaron_binding_meV": null, "hole_polaron_mass_m_e": null, "mean_longitudinal_polar_phonon_meV": 61}, "structure": {"cell": {"a": 6.837, "b": 9.097, "c": 7.242, "beta": 112.54}, "sites": [["Ca", "4e", 0, 0.3233, 0.25], ["Sc", "4a", 0, 0, 0], ["As", "4e", 0, 0.6745, 0.25], ["O", "4e", 0, 0.0846, 0.25], ["O", "8f", 0.1122, 0.2187, 0.6254], ["O", "8f", 0.1711, 0.4393, 0.9204]], "relaxed_in": "r²SCAN", "starting_structure": "a calculated one from the Alexandria database"}, "ground_state": {"method": "r²SCAN", "program": "dft", "energy_above_hull_meV_per_atom": 24, "magnetic_order": "none"}, "notes_on_the_results": {"notes": ["ε∞ is 3.44 and ε₀ is 15.1, and 1/ε∞ − 1/ε₀, as a mean over directions, is 0.223. The longitudinal polar modes that screen most lie between 26 and 110 meV. One mean stands for them only roughly.", "Electrons, at Γ: the conductivity mass is 0.52, and α uses ⟨√m⟩² = 0.52. Summed over the polar modes, α is 2.51, and with a mean phonon of 61 meV the length √(ħ/2mω) is 11.0 Å. The polaron is bound by 159 meV, and its mass is 0.85.", "Holes, at Γ: the conductivity mass is 1.1, and α uses ⟨√m⟩² = 2.3. Summed over the polar modes, α is 5.11, and with a mean phonon of 63 meV the length √(ħ/2mω) is 5.1 Å. The polaron is bound by 346 meV, and its mass is 38. With the band's anisotropy, the coupling is taken to add to the polaron's mass as α = 8.14 would in a round band. By direction and band, the masses run from about 0.44 to 13 or more, so one mass stands for them only roughly. The polaron's mass is unsure, since at so strong a coupling it rises steeply with any error in α, and the carrier may trap itself. None of these numbers for the holes counts as a value, since in r²SCAN another valley at the zone-boundary point k = (0, 1, 0), or a flat stretch of the band, lies within 0.05 eV of their edge, and the model leaves that out."]}, "run_times": {"this_property": ["r²SCAN DFPT Γ-point phonons, permittivity and Born charges with their ground state (16 atoms, 48 k-points, further k-points of its own for the field's response): 27 s on 16 vCPUs (Intel Xeon).", "r²SCAN single point with band energies (16 atoms, 48 k-points, bands at 105 k-points): 9 s on 16 vCPUs (Intel Xeon).", "r²SCAN single point with band energies, 3 runs (16 atoms, 48 k-points, bands at 15 k-points): 10 to 14 s each on 4 vCPUs (Intel Xeon), summing to 37 s.", "Together these used 12 vCPU-minutes."]}}